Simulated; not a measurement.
{"formula": "LiTh2Ir4Si3", "space_group": "P-4m2", "property": "relaxed structure and formation energy", "method": {"name": "r²SCAN", "program": "our DFT code", "known_error": "On alloys and other crystals with few anions or none in our tests, it missed measured formation enthalpies by 0.05 eV per atom and volumes by 1.5% on average. Its competing phases and elements may have used any of our builds. Put on one zero, their energies agreed within 0.13 meV per atom in nine of ten, but about one magnetic run in fifty ended in another state."}, "notes": ["A learned potential took the relaxation's first steps, and DFT finished it. No distortion of lower symmetry was looked for, except any that an order of spins or orbitals brings, so the crystal may be unstable against one.", "The values with spin–orbit coupling rest on a further run, with no atom moved. All the others leave it out. In our tests on ThN and ThTe, the coupling raised the formation energy by 0.01 eV per atom in our DFT code, but by 0.06 and 0.03 in VASP.", "The hull is built from a list of measured and predicted phases of these elements, in the same method. Most of those were relaxed by a learned potential and then loosely by DFT, which in a few left the potential's cell as it was.", "In our tests the cohesive energies of 22 transition metals missed by 0.4 eV per atom on average, and a compound carries its elements' errors in proportion.", "In our tests the cohesive energies of Th to Cm missed by up to 1 eV per atom.", "The states at the Fermi level are averaged over about 0.1 eV.", "A label such as Ir1 counts that element's sites, in the structure's order.", "The formation energy is relative to bcc Li, fcc Th, fcc Ir and diamond Si.", "Our list of phases has no other structure of this formula, so none was compared.", "Thorium has no stable isotope, so this crystal is radioactive."], "structure": {"cell": {"a": 4.121, "c": 10.144}, "sites": [["Li", "1a", 0, 0, 0], ["Th", "2g", 0, 0.5, 0.2412], ["Ir", "1c", 0.5, 0.5, 0.5], ["Ir", "1d", 0, 0, 0.5], ["Ir", "2g", 0, 0.5, 0.861], ["Si", "1b", 0.5, 0.5, 0], ["Si", "2g", 0, 0.5, 0.6267]], "relaxed_in": "r²SCAN", "before_relaxation": {"source": "a calculated one from the Alexandria database", "space_group": "P-4m2", "cell": {"a": 4.136, "c": 10.204}, "sites": [["Li", "1a", 0, 0, 0], ["Th", "2g", 0, 0.5, 0.241], ["Ir", "1c", 0.5, 0.5, 0.5], ["Ir", "1d", 0, 0, 0.5], ["Ir", "2g", 0, 0.5, 0.8608], ["Si", "1b", 0.5, 0.5, 0], ["Si", "2g", 0, 0.5, 0.6273]]}}, "values": {"formation_energy_eV_per_atom": -1.053, "energy_above_hull_meV_per_atom": 1, "cohesive_energy_eV_per_atom": 6.65, "band_gap_eV": 0.0, "states_at_fermi_level_per_eV_per_atom": 0.55, "unenhanced_sommerfeld_coefficient_mJ_per_K2_per_mol_of_atoms": 1.3, "density_g_per_cm3": 12.76, "volume_Å3_per_atom": 17.23, "magnetic_order": "none", "formation_energy_with_spin_orbit_eV_per_atom": -1.049, "band_gap_with_spin_orbit_eV": 0.0, "states_at_fermi_level_with_spin_orbit_per_eV_per_atom": 0.48, "dimensions_of_bonding": 3, "is_polar": false, "nearest_neighbours_Å": {"Ir–Si": 2.38, "Li–Ir": 2.5, "Th–Ir": 3.09}, "neighbours": {"Li": "4 Ir at 2.50 Å, 4 Si at 2.91 Å and 4 Th at 3.20 Å [distorted cuboctahedron]", "Th": "8 Ir (4 at 3.09 and 4 at 3.34 Å), 2 Li at 3.20 Å and 6 Si (2 at 3.20 and 4 at 3.21 Å)", "Ir1 and Ir2": "4 Si at 2.43 Å, 4 Ir at 2.91 Å and 4 Th at 3.34 Å", "Ir3": "3 Si (1 at 2.38 and 2 at 2.50 Å), 2 Li at 2.50 Å and 4 Th at 3.09 Å", "Si1": "4 Ir at 2.50 Å, 4 Li at 2.91 Å and 4 Th at 3.20 Å [distorted cuboctahedron]", "Si2": "5 Ir (1 at 2.38 and 4 at 2.43 Å) and 4 Th at 3.21 Å"}, "shortest_distances_of_other_pairs_Å": {"Si–Si": 3.89}, "lowest_mixture_of_other_formulas": [{"formula": "ThIr2Si", "space_group": "I4_1/amd", "share_of_atoms": 0.4, "formation_energy_eV_per_atom": -1.153, "structure_is_by_analogy": true}, {"formula": "ThIr2Si2", "space_group": "P4/nmm", "share_of_atoms": 0.25, "formation_energy_eV_per_atom": -1.164, "structure_is_from": "the Materials Project"}, {"formula": "Th3Ir4Si4", "space_group": "Immm", "share_of_atoms": 0.183, "formation_energy_eV_per_atom": -1.155, "structure_is_from": "OQMD"}, {"formula": "Li3IrSi", "space_group": "P2_13", "share_of_atoms": 0.167, "formation_energy_eV_per_atom": -0.54, "structure_is_from": "our own calculations"}], "energy_above_that_mixture_meV_per_atom": 1}, "notes_on_the_results": {"notes": ["The relaxed crystal is itself among the listed phases, one from Alexandria.", "No lower state came from starting with parallel or opposed spins."]}, "run_times": {"relaxation_and_ground_state": ["The learned potential PET-MAD, first guess at the structure, which DFT may not use (10 atoms): 14 s on 4 vCPUs (AMD EPYC).", "Our DFT code, r²SCAN single point, 10 runs: from 15 s (10 atoms, 196 k-points, light settings) to 69 s (20 atoms, 98 k-points, spin-polarised, light settings) on 4 vCPUs (Intel Xeon), summing to 5.5 min.", "Our DFT code, r²SCAN single point, 2 runs (20 atoms, 108 k-points, spin-polarised, light settings): 27 to 40 s each on 16 vCPUs (Intel Xeon).", "Our DFT code, r²SCAN relaxation (10 atoms, 256 k-points, 6 steps): 20 s on 16 vCPUs (Intel Xeon).", "Our DFT code, r²SCAN single point with band energies (10 atoms, 256 k-points, bands at 144 k-points): 25 s on 16 vCPUs (Intel Xeon).", "Our DFT code, r²SCAN single point with density of states (10 atoms, 147 k-points, 1,176-point k-mesh for the density of states): 18 s on 4 vCPUs (Intel Xeon).", "Our DFT code, r²SCAN+SOC single point with density of states (10 atoms, 147 k-points, 1,176-point k-mesh for the density of states): 24 s on 16 vCPUs (AMD EPYC).", "Together these used 60 vCPU-minutes."]}}